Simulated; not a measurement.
{"formula": "EuP6N12H4", "space_group": "Fmm2", "property": "magnetic ordering temperature, exchange couplings and magnons", "method": {"name": "r²SCAN+U (U = 5.4 eV on Eu) linear response, with a classical Monte Carlo", "program": "The DFT code and UppASD 6.0.2", "known_error": "It gave 0.5 to 2.9 times the measured one, and came within a quarter for none."}, "notes": ["These values belong to the calculated collinear order, which may well not be the real one, and another order would have others.", "The spins are turned slightly, with all the electrons free to relax, and the energy is mapped on E = −Σ J e·e over pairs of unit vectors, so a positive J favours parallel spins.", "The model leaves out anisotropy, which can hold a collinear order against a small gain.", "The Curie–Weiss temperature is much rougher than an ordering temperature, and can have the wrong sign where couplings compete.", "A coupling's neighbours are the number of such pairs that an atom of its first site has, on average.", "With the same couplings, quantum spins S would have mean-field and Curie–Weiss temperatures (S + 1)/S times as large as these classical ones.", "The model leaves out the spins' dipolar energy, which matters where they order at a few kelvin.", "With a U the couplings and magnons may still be too strong. Classical spins order too low, which can hide that in the temperature.", "The remaining notes are on the crystal's structure and ground state.", "r²SCAN can make the volume of a compound of divalent Eu 5% too small.", "r²SCAN puts europium's filled 4f states too high, so the real gap may be much wider than r²SCAN's.", "r²SCAN can choose the wrong magnetic order, or give one to a crystal that really has none."], "caution": "Some of these results are doubtful; see the notes after them.", "structure": {"cell": {"a": 8.69, "b": 22.871, "c": 4.94}, "sites": [["Eu", "4a", 0, 0, 0.0049], ["P", "8c", 0, 0.2143, 0.4459], ["P", "16e", 0.1634, 0.0973, 0.4945], ["N", "8c", 0, 0.0715, 0.5856], ["N", "8c", 0, 0.2283, 0.1267], ["N", "16e", 0.1483, 0.1711, 0.5212], ["N", "16e", 0.1985, 0.0774, 0.1877], ["H", "16e", 0.247, 0.1911, 0.0089]], "relaxed_in": "r²SCAN", "starting_structure": "a guess, made by putting other elements into another crystal's structure, and relaxing or resizing it with learned potentials"}, "values": {"curie_temperature_K": null, "mean_field_temperature_K": null, "curie_weiss_temperature_K": 0.16, "model_keeps_the_order": false, "magnon_bandwidth_meV": null, "mean_spins_with_what_they_induce_μB": {"Eu": 7.0}, "chief_couplings": [{"pair": "Eu–Eu", "distance_Å": 4.94, "neighbours": 2, "J_meV": 0.04}]}, "ground_state": {"method": "r²SCAN", "program": "dft", "energy_above_hull_meV_per_atom": 0, "magnetic_order": "ferromagnetic", "kind_of_order_is_decided_in_this_method": false}, "notes_on_the_results": {"notes": ["Europium's couplings are weak, so they can be sensitive to the PAW data, to the U, and to the orbitals on which that acts, which here are orthogonalised pseudo-atomic ones.", "In this calculation it is an insulator.", "All of one atom's couplings add up to: Eu +0.04 meV. The model fades them out between 7 and 14 Å, and each sum is of the faded ones, though the chief couplings are given whole. Couplings that aren't listed change these sums markedly.", "Cooled in UppASD, the model ends in a spiral or canted state, 0.04 meV per spin below this order. That gain is 66.3% of the cooled state's energy. In that state the Eu–Eu pairs at 5.00 Å that are parallel in this order have a mean cosine of −1.00, and the Eu–Eu pairs at 8.59 Å that are parallel in this order have a mean cosine of −1.00.", "In a classical Monte Carlo (UppASD) the cooled state orders at 0.20 K, against 0.47 K in mean field. Since that state isn't the collinear order that was calculated, neither of its temperatures is given as a value. Couplings from small turns may not hold so far from the calculated order, so they suggest only that turning some spins would lower it. In one direction its order has next to no stiffness, since its layers or chains are hardly coupled or since couplings cancel, and a lone layer or chain of such spins never quite orders. So the Monte Carlo's figure is only an estimate: the temperature at which the order spreads across the finite sample that was simulated, or across one of its layers. Whether and where the real crystal orders would depend on its anisotropy and on quantum fluctuations, which are left out.", "The response is on a k-mesh of 96 points, with a smearing of 0.05 eV.", "The remaining notes are on the crystal's structure and ground state.", "The magnetic order is undecided, since the lowest states are too close to rank with confidence."]}, "run_times": {"this_property": ["r²SCAN+U single point (23 atoms, 72 k-points, spin-polarised, light settings): 53 s on 4 vCPUs (Intel Xeon).", "r²SCAN+U single point with exchange couplings (23 atoms, 96 k-points, spin-polarised): 8.9 min on 8 vCPUs (Intel Xeon).", "UppASD, classical Heisenberg Monte Carlo temperature scan with the model's ground state (1 spin and 25 couplings per cell, supercells of some thousands of spins): 98 s on 2 vCPUs (AMD EPYC).", "Together these used 78 vCPU-minutes."]}}